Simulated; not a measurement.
{"formula": "SrO", "space_group": "Pm-3m", "property": "surface energy and band edges", "of": {"face": "(1 0 0)", "termination": "half a plane of Sr, with O at 1.55 Å beneath it as cut"}, "method": {"name": "r²SCAN on a slab", "program": "dft"}, "notes": ["Those differ slightly, which adds to the error of any difference between the runs, and can by itself fail a check.", "The cut leaves half of one plane on each side, and a face that ends in a whole plane can have very different values.", "The cut breaks 41.5 Sr–O (2.69 Å) bonds per nm², for the two new faces together.", "The slab is bare and stoichiometric. A learned potential (PET-OMat) chose its cut and starting positions, from which r²SCAN relaxed it, with its middle held.", "The remaining notes are on the crystal's structure and ground state.", "The gap in r²SCAN is typically 20 to 30% too narrow, by our tests."], "caution": "Some of these results are doubtful; see the notes after them.", "values": {"surface_energy_J_per_m2": null, "ionisation_energy_eV": null, "electron_affinity_eV": null}, "structure": {"cell": {"a": 3.103}, "sites": [["Sr", "1a", 0, 0, 0], ["O", "1b", 0.5, 0.5, 0.5]], "relaxed_in": "r²SCAN", "starting_structure": "a calculated one from the Open Quantum Materials Database", "slab": {"atoms": 28, "thickness_A": 21.7, "surface_cell": {"a": 4.39, "b": 4.39, "gamma": 90.0}}}, "ground_state": {"method": "r²SCAN", "program": "dft", "energy_above_hull_meV_per_atom": 381, "magnetic_order": "none"}, "notes_on_the_results": {"notes": ["More than 3.5 Å below the face, neighbouring atoms move 0.5 Å against each other as the slab relaxes, so it may no longer be a piece of this crystal. So its figures are unreliable, and none is given as a value.", "The remaining notes are on the crystal's structure and ground state.", "The crystal lies 381 meV per atom above another structure of this formula, a measured one (COD 7200689) in space group Fm-3m."], "on_the_method": {"known_error": "None applies, since it gives no value."}}, "run_times": {"this_property": ["The learned potential PET-OMat, first guess at the structure, which DFT may not use (2 atoms): 7 s on 4 vCPUs (AMD EPYC).", "The learned potential PET-OMat, screening and relaxations of candidate slabs, 3 runs (at most 128 atoms): from 19 s (1 face) to 1.8 min (7 faces) on 16 vCPUs, summing to 3.2 min.", "r²SCAN relaxation in a fixed cell (60 atoms, 6 k-points, cell with vacuum, 17 steps): 87 s on 16 vCPUs (AMD EPYC).", "r²SCAN single point, 4 runs: from 4 s (2 atoms, 380 k-points) to 2.8 min (60 atoms, 9 k-points, cell with vacuum) on 4 vCPUs, summing to 3.1 min.", "r²SCAN relaxation in a fixed cell (20 atoms, 16 k-points, cell with vacuum, 5 steps): 29 s on 4 vCPUs (Intel Xeon).", "r²SCAN relaxation in a fixed cell, 3 runs (cell with vacuum): from 15 s (20 atoms, 81 k-points, 3 steps) to 21 s (24 atoms, 12 k-points, 8 steps) on 16 vCPUs, summing to 52 s.", "r²SCAN single point, 2 runs (169 k-points, cell with vacuum): 13 s (28 atoms) and 18 s (20 atoms) on 16 vCPUs.", "r²SCAN single point (24 atoms, 20 k-points, cell with vacuum): 32 s on 4 vCPUs (Intel Xeon).", "r²SCAN single point with band energies (2 atoms, 256 k-points, bands at 1 k-point): 4 s on 4 vCPUs (Intel Xeon).", "HSE06 single point (2 atoms, 256 k-points): 5 s on 16 vCPUs (AMD EPYC).", "Together these used 1.9 vCPU-hours.", "These runs were for 3 cuts of its faces together."]}}